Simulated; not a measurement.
{"formula": "AgCr2S4", "space_group": "Fd-3m", "property": "vacancy", "of": {"defect": "S vacancy", "charge": 0}, "method": {"name": "r²SCAN supercell, relaxed in a fixed cell", "program": "dft", "known_error": "In 25 pure metals the vacancy's energy was 0.3 eV from the measured one on average and up to 1.1 eV off; no alloy or metallic compound was checked, and of magnetic compounds only two oxides, whose O vacancies were 0.3 and 0.9 eV too high."}, "notes": ["It is in a ferromagnetic supercell of 56 atoms that repeats every 10.1 Å.", "The remaining notes are on the crystal's structure and ground state.", "Without a U, r²SCAN can turn an insulating sulfide or selenide with moments into a metal, as r²SCAN did GaV₄S₈ in our tests, though most such metals had no gap in HSE06 either.", "r²SCAN can give a metal moments that are too large, or that the real one lacks, and can choose the wrong order."], "caution": "Some of these results are doubtful; see the notes after them.", "structure": {"origin_choice": 2, "cell": {"a": 10.142}, "sites": [["Ag", "8a", 0.125, 0.125, 0.125], ["Cr", "16d", 0.5, 0.5, 0.5], ["S", "32e", 0.2641, 0.2641, 0.2641]], "relaxed_in": "r²SCAN", "starting_structure": "a calculated one from the Materials Project"}, "values": {"formation_energy_with_its_atom_put_in_its_element_eV": 1.43, "the_same_with_no_atom_moved_eV": 2.12, "element_as": "orthorhombic S₈ (space group Fddd)", "change_of_net_moment_muB": 1.1}, "ground_state": {"method": "r²SCAN", "program": "dft", "energy_above_hull_meV_per_atom": 5, "magnetic_order": "ferromagnetic"}, "notes_on_the_results": {"notes": ["Relaxing moves the nearest atoms: 3 Cr by 0.25 Å outwards; 1 Ag by 0.27 Å outwards.", "A learned potential (PET-OMat) gave DFT its first guess, and found no other low minimum by pushing the atoms around this vacancy.", "The crystal lies above a mixture that has elemental S, so S's chemical potential in it may be above the element's, which would raise the energy by as much.", "The remaining notes are on the crystal's structure and ground state.", "Learned potentials relaxed some other structures of this formula and put them higher, and DFT didn't calculate them, so one may still be lower."]}, "run_times": {"this_property": ["The learned potential PET-OMat, relaxations of a supercell with a vacancy (55 atoms, 1 defect position): 26 s on 16 vCPUs (AMD EPYC).", "r²SCAN relaxation in a fixed cell, 2 runs (3×3×3 k-mesh, spin-polarised, 4 steps): 56 s (56 atoms) and 73 s (55 atoms) on 16 vCPUs (AMD EPYC).", "r²SCAN single point, 3 runs (spin-polarised): from 10 s (14 atoms, 8×8×8 k-mesh) to 1.9 min (55 atoms, 128 k-points) on 16 vCPUs (AMD EPYC), summing to 2.8 min.", "r²SCAN single point (14 atoms, 108 k-points, spin-polarised): 14 s on 4 vCPUs (AMD EPYC).", "Together these used 87 vCPU-minutes.", "Its runs, timed or not, include those on the perfect crystal, but not any shared ones behind its element's energy."]}}